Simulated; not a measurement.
{"step": "CO* → C* + O*", "face": "Co(0001)", "about": "Part of a network of reactions for the thermal atomic layer deposition of Co on itself. The slab was cut from the crystal at rev-vdW-DF2's lattice (a = 2.478, c = 4.003 Å), and is 6.0 Å thick, with its lowest 50% of atoms held. It's a magnet in rev-vdW-DF2, with up to 1.7 μB on an atom, and the learned potentials that proposed its structures take no spin. In rev-vdW-DF2's tests of this slab with Cl, CO and an adatom, a finer k-mesh than the energies' moved an energy of adsorption by up to 0.02 eV (1.2%), a wider cell (where the site was the same) by 0.01 eV (0.7%), and more held layers by 0.02 eV (0.9%), where the percentages are of those energies' mean size. r²SCAN+rVV10 makes the clean slab a stronger magnet than rev-vdW-DF2 does (1.80 μB an atom against 1.67), and can stand apart on it: counted from CH₄ and H₂, it puts a C atom 0.67 eV higher, against at most 0.13 on the pure metals without spin.", "method": "Plane-wave PAW DFT in our DFT code. rev-vdW-DF2 made the structures and vibrations, from starts that learned potentials proposed, and r²SCAN+rVV10, optB88-vdW and RPBE are single points on those structures. optB88-vdW is close kin to rev-vdW-DF2, so their agreement shows little, and RPBE has no dispersion, so it binds large fragments too weakly. A star marks what is adsorbed. Each fragment is alone in its cell on a clean face, where a film that grows is crowded and rough. Energies are electronic, with no zero-point energy unless they say so. The slab is Co64, with its lowest 32 atoms held, in a cell of 0.85 nm² by 22.5 Å, with a dipole correction. Its k-mesh is 2×2 shifted for structures and 3×3 shifted for energies, which are extrapolated from a Gaussian smearing of 0.2 eV. Each energy had a search for lower electronic states. rev-vdW-DF2's also tested for a magnet, and the other methods have spin only where it found one. Wavenumbers are with the slab held still, so by the reduced mass the stretch of a bond to one of its atoms is too low, by up to about half where that atom is much the lighter. Reactants and products are each at their lowest found, and apart, from runs that aren't among those timed here. Free molecules and solids were relaxed in rev-vdW-DF2 too, in cells and meshes of their own, and each method has one cutoff for them and the slab. Atoms count as bonded within 1.22 times the sum of their covalent radii plus 0.1 Å, and hollows of different stacking aren't told apart.", "search": "The learned potential PET-MAD began 18 scans and 40 guesses with the bonds half made, and refined the lowest, which it also tried at 24 other places. Another learned potential climbed from 32 copies of the lowest tops. DFT tried 3 of the lowest paths, and a lower one may exist. Moves between sites and conformers are taken to be faster than the step. One calculator jumped between all these structures, which is the likely cause of any warning on its trajectory's energy.", "known_errors": ["Against 15 barriers of small molecules on Ru, Rh, Ir and NiAl, derived from measurements (three are those of functionals that match molecular beams, one of them RPBE), the mean absolute error was 0.41 eV (46% of the mean size) in rev-vdW-DF2, 0.50 (55%) in r²SCAN+rVV10, 0.35 (39%) in optB88-vdW and 0.16 (18%) in RPBE. On average rev-vdW-DF2 put the 7 from the gas 0.56 eV (77%) too low, the 5 splittings on the surface 0.29 eV (31%) too low and the 3 recombinations 0.28 eV (22%) too high. In rev-vdW-DF2, 29 differences between them of over 0.2 eV (0.87 on average) were 58% off, and 86% had the right sign. So rev-vdW-DF2 missed our pass mark (0.2 eV and 25%, with differences under 50% off and 85% right in sign). RPBE met it. Trends between faces are barely tested. No measured case had a halogen, a precursor or a large ligand, or was on Mo or a silicide.", "A random 162 steps were searched again on PET-MAD alone, about three times as hard and from another seed. In rev-vdW-DF2 its top was over 0.1 eV lower (about 14% of a typical barrier) in 24, and that much higher in 11. Only 10 of the lower ones were converged saddles that lead to the products, and those were at most 0.5 eV lower.", "As a test of the program alone, VASP made r²SCAN+rVV10 single points on the same structures for 1099 steps of smaller fragments without spin. Its barriers differed from our DFT code's by a mean 0.004 eV (0.6% of their mean size), and by at most 0.03."], "outcome": "The top is a saddle that was converged on DFT's forces, with a negative curvature along its mode. DFT relaxations from its two sides gave the structures before and after it. Those could stop at 0.05 eV/Å, so either may be a shelf and no true minimum.", "top_above_the_reactants_eV": {"rev-vdW-DF2": 2.28, "r²SCAN+rVV10": 2.39, "optB88-vdW": 2.31, "RPBE": 2.62, "range": "0.34 eV, 14% of their mean size (0.11 eV without RPBE)"}, "top_above_the_free_molecule_eV": {"rev-vdW-DF2": 0.49, "r²SCAN+rVV10": 0.7, "optB88-vdW": 0.6, "RPBE": 1.4, "range": "0.91 eV, 114% of their mean size (0.21 eV without RPBE)", "signs": "agree"}, "reaction_energy_eV": {"rev-vdW-DF2": 0.54, "r²SCAN+rVV10": 0.79, "optB88-vdW": 0.55, "RPBE": 0.97, "range": "0.43 eV, 60% of their mean size (0.25 eV without RPBE)", "signs": "agree"}, "rates": {"about": "By transition-state theory, at kT/h over the highest in free energy of the top and the two sides, with no tunnelling, diffusion or count of equivalent paths. Where two fragments meet, a constant is per site, and is to be multiplied by both coverages. The adsorbate's atoms vibrate harmonically on a rigid slab, with imaginary modes and those under 50 cm⁻¹ raised to that, which understates the entropy of what is loosely bound.", "°C": [200, 300, 400], "forward": {"rev-vdW-DF2_zero_point_change_to_the_top_eV": -0.04, "rev-vdW-DF2_prefactor_over_the_top_at_300_°C_per_s": "9.7e+11", "log10_rate_constant_per_s": {"rev-vdW-DF2": [-11.9, -7.7, -4.8], "r²SCAN+rVV10": [-13.0, -8.7, -5.6], "optB88-vdW": [-12.1, -7.9, -5.0], "RPBE": [-15.5, -10.7, -7.3], "range": [3.6, 3.0, 2.5], "range_without_RPBE": [1.1, 1.0, 0.8]}}, "backward": {"rev-vdW-DF2_zero_point_change_to_the_top_eV": -0.04, "rev-vdW-DF2_prefactor_over_the_top_at_300_°C_per_s": "1.4e+13", "log10_rate_constant_per_s": {"rev-vdW-DF2": [-5.0, -1.8, 0.5], "r²SCAN+rVV10": [-3.5, -0.6, 1.5], "optB88-vdW": [-5.2, -1.9, 0.4], "RPBE": [-4.1, -1.0, 1.1], "range": [1.7, 1.3, 1.1], "range_without_RPBE": [1.7, 1.3, 1.1]}}, "from_the_gas": {"about": "Of an ideal gas that is trapped at every collision, and then either leaves or takes this step, on 15 sites a nm².", "collisions_per_site_and_s_at_10_Pa": [15000.0, 14000.0, 13000.0], "log10_chance_per_collision": {"rev-vdW-DF2": [-9.0, -8.1, -7.4], "r²SCAN+rVV10": [-11.2, -9.8, -8.9], "optB88-vdW": [-10.1, -9.0, -8.1], "RPBE": [-18.7, -16.0, -14.1], "range": [9.7, 7.9, 6.7], "range_without_RPBE": [2.2, 1.7, 1.5]}}}, "in_rev-vdW-DF2": {"apart": {"CO*": "C to 3 Co", "C*": "C to 3 Co", "O*": "O to 3 Co"}, "along_the_path": {"before": {"eV_against_the_top_on_the_structures_mesh": -2.23, "parting_C1–O2_Å": 1.19, "bonded": "C to 3 Co"}, "top": {"eV_against_the_top_on_the_structures_mesh": 0.0, "parting_C1–O2_Å": 1.8, "bonded": "C to 3 Co; O to 2 Co"}, "after": {"eV_against_the_top_on_the_structures_mesh": -1.48, "parting_C1–O2_Å": 2.84, "bonded": "C to 3 Co; O to 3 Co"}}, "at_the_top": {"bonds_to_the_slab_Å": {"C1–Co(s)": [1.77, 1.82, 1.9], "O2–Co(s)": [1.88, 1.91]}, "bader_charge_e": -1.17, "bader_charges_e": {"C1": -0.38, "O2": -0.79}, "work_function_eV": {"clean": 5.21, "with_it": 5.46}, "d_band_centre_of_the_bonded_atoms_when_clean_eV": -1.39, "moment_of_the_cell_μB": {"clean": 106.89, "with_it": 105.09}, "largest_move_of_a_slab_atom_Å": 0.17, "wavenumbers_cm-1": "549i 201 329 453 509 550", "structure_Å": "C1 0.00 0.00 1.05; O2 -0.93 1.50 1.40; Co(s) -1.10 -0.93 0.02; Co(s) 0.33 1.41 -0.05; Co(s) 1.44 -0.83 0.13; Co(s) -2.27 1.24 0.11"}}, "notes": ["No barrier was sought between the gas and its adsorbed state."], "run_times": ["a search for a fragment's poses with the learned potential PET-MAD (66 atoms): 134 s on 16 vCPUs (AMD EPYC).", "a search for a step's saddles with the learned potential PET-MAD (66 atoms): 1,016 s on 16 vCPUs (AMD EPYC).", "rev-vdW-DF2 search for a saddle and its ends in our DFT code, with the learned potential PET-MAD choosing the steps, 2 runs (66 atoms): 706 to 857 s each on 16 vCPUs (AMD EPYC).", "rev-vdW-DF2 relaxation of a slab in our DFT code (64 atoms): 82 s on 16 vCPUs (Intel Xeon).", "rev-vdW-DF2 single point on a slab in our DFT code, with a search for lower electronic states, 3 runs (64 to 66 atoms): 138 to 294 s each on 16 vCPUs (AMD EPYC, Intel Xeon).", "r²SCAN+rVV10 single point on a slab in our DFT code, with a search for lower electronic states, 2 runs (64 to 66 atoms): 241 to 325 s each on 16 vCPUs (AMD EPYC).", "optB88-vdW single point on a slab in our DFT code, with a search for lower electronic states, 2 runs (64 to 66 atoms): 277 to 569 s each on 16 vCPUs (Intel Xeon).", "RPBE single point on a slab in our DFT code, with a search for lower electronic states, 2 runs (64 to 66 atoms): 124 to 142 s each on 16 vCPUs (AMD EPYC).", "searches for saddles and their ends with a learned potential, and not DFT (66 atoms): 14 s on one shared H100.", "rev-vdW-DF2 force constants of an adsorbate by finite differences in our DFT code (66 atoms): 347 s on 16 vCPUs (Intel Xeon)."]}